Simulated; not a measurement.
{"formula": "K3InP2", "space_group": "Ibam", "property": "infrared spectrum", "method": {"name": "r²SCAN+rVV10, from the harmonic vibrations at Γ and the Born charges, with the response to a field in r²SCAN", "program": "dft", "known_error": "In our tests of r²SCAN on 200 measured infrared and Raman lines of 41 crystals, half of the frequencies were within 1.6% and nine in ten within 7%, soft ones worst, but no intensity was compared with a measurement."}, "notes": ["By symmetry, the optical modes are 4Ag + 6B1g + 4B2g + 4B3g, seen in Raman spectra alone; 3B1u + 5B2u + 5B3u, seen in infrared spectra alone; and 2Au, seen in neither.", "Only a few kinds of bond are examined in naming a mode's motion, so it may also stretch others.", "The lines are at their harmonic, transverse frequencies. Stability away from Γ wasn't calculated. Intensities are areas, averaged over directions and for a mole of the formula as it's written. A relative one has the largest as 100, and is null where symmetry forbids the line. Brackets give the direction of the field that is absorbed. Only the main shares of the kinetic energy are given.", "The remaining notes are on the crystal's structure and ground state.", "The gap in r²SCAN+rVV10 is typically 20 to 30% too narrow, by our tests."], "structure": {"cell": {"a": 7.57, "b": 14.45, "c": 6.755}, "sites": [["K", "4a", 0, 0, 0.25], ["K", "8j", 0.207, 0.3174, 0], ["In", "4b", 0.5, 0, 0.25], ["P", "8j", 0.1905, 0.5982, 0]], "relaxed_in": "r²SCAN+rVV10", "starting_structure": "a calculated one from the Materials Project"}, "values": {"infrared_active_lines": 13, "strongest_line_cm-1": 207, "its_intensity_km_per_mol": 776, "total_intensity_km_per_mol": 1807, "highest_polar_longitudinal_frequency_cm-1": 286, "lines": [{"frequency_cm-1": 57, "symmetry": "B3u (∥ a)", "relative_intensity": 2, "raman_active": false, "kinetic_energy": "K 71%, In 19%"}, {"frequency_cm-1": 62, "symmetry": "B2g", "relative_intensity": null, "raman_active": true, "kinetic_energy": "K 69%, In 25%"}, {"frequency_cm-1": 63, "symmetry": "Au", "relative_intensity": null, "raman_active": false, "kinetic_energy": "K 100%"}, {"frequency_cm-1": 66, "symmetry": "B1u (∥ c)", "relative_intensity": 11, "raman_active": false, "kinetic_energy": "K 81%"}, {"frequency_cm-1": 77, "symmetry": "Ag", "relative_intensity": null, "raman_active": true, "kinetic_energy": "K 99%"}, {"frequency_cm-1": 77, "symmetry": "B1g", "relative_intensity": null, "raman_active": true, "kinetic_energy": "K 82%"}, {"frequency_cm-1": 78, "symmetry": "B3g", "relative_intensity": null, "raman_active": true, "kinetic_energy": "K 60%, In 36%"}, {"frequency_cm-1": 82, "symmetry": "B2u (∥ b)", "relative_intensity": 1, "raman_active": false, "kinetic_energy": "K 75%, In 20%"}, {"frequency_cm-1": 92, "symmetry": "B1g", "relative_intensity": null, "raman_active": true, "kinetic_energy": "K 66%, P 31%"}, {"frequency_cm-1": 96, "symmetry": "B2g", "relative_intensity": null, "raman_active": true, "kinetic_energy": "K 61%, In 38%"}, {"frequency_cm-1": 101, "symmetry": "B3g", "relative_intensity": null, "raman_active": true, "kinetic_energy": "In 55%, K 40%"}, {"frequency_cm-1": 105, "symmetry": "B1u (∥ c)", "relative_intensity": 0, "raman_active": false, "kinetic_energy": "K 74%, In 26%"}, {"frequency_cm-1": 115, "symmetry": "B2u (∥ b)", "relative_intensity": 4, "raman_active": false, "kinetic_energy": "K 88%"}, {"frequency_cm-1": 121, "symmetry": "B2g", "relative_intensity": null, "raman_active": true, "kinetic_energy": "K 69%, In 27%"}, {"frequency_cm-1": 130, "symmetry": "B3u (∥ a)", "relative_intensity": 1, "raman_active": false, "kinetic_energy": "K 91%"}, {"frequency_cm-1": 131, "symmetry": "B1g", "relative_intensity": null, "raman_active": true, "kinetic_energy": "In 43%, K 39%, P 19%"}, {"frequency_cm-1": 133, "symmetry": "B3g", "relative_intensity": null, "raman_active": true, "kinetic_energy": "K 92%"}, {"frequency_cm-1": 139, "symmetry": "Ag", "relative_intensity": null, "raman_active": true, "kinetic_energy": "K 96%"}, {"frequency_cm-1": 153, "symmetry": "B2u (∥ b)", "relative_intensity": 10, "raman_active": false, "kinetic_energy": "K 77%, In 16%"}, {"frequency_cm-1": 160, "symmetry": "B3u (∥ a)", "relative_intensity": 2, "raman_active": false, "kinetic_energy": "K 63%, In 19%, P 18%"}, {"frequency_cm-1": 170, "symmetry": "B1g", "relative_intensity": null, "raman_active": true, "kinetic_energy": "K 58%, In 34%"}, {"frequency_cm-1": 189, "symmetry": "Ag", "relative_intensity": null, "raman_active": true, "kinetic_energy": "P 96%"}, {"frequency_cm-1": 194, "symmetry": "B1g", "relative_intensity": null, "raman_active": true, "kinetic_energy": "K 54%, P 45%"}, {"frequency_cm-1": 194, "symmetry": "B3u (∥ a)", "relative_intensity": 12, "raman_active": false, "kinetic_energy": "P 65%, K 34%"}, {"frequency_cm-1": 197, "symmetry": "B2u (∥ b)", "relative_intensity": 13, "raman_active": false, "kinetic_energy": "P 77%, K 19%"}, {"frequency_cm-1": 207, "symmetry": "B1u (∥ c)", "relative_intensity": 100, "raman_active": false, "kinetic_energy": "P 71%, In 23%", "motion": "stretches In–P"}, {"frequency_cm-1": 226, "symmetry": "B2g", "relative_intensity": null, "raman_active": true, "kinetic_energy": "P 89%", "motion": "stretches In–P"}, {"frequency_cm-1": 226, "symmetry": "B3g", "relative_intensity": null, "raman_active": true, "kinetic_energy": "P 84%", "motion": "stretches In–P"}, {"frequency_cm-1": 243, "symmetry": "Au", "relative_intensity": null, "raman_active": false, "kinetic_energy": "P 100%", "motion": "stretches In–P"}, {"frequency_cm-1": 244, "symmetry": "B3u (∥ a)", "relative_intensity": 49, "raman_active": false, "kinetic_energy": "P 78%, In 21%", "motion": "stretches In–P"}, {"frequency_cm-1": 247, "symmetry": "B2u (∥ b)", "relative_intensity": 27, "raman_active": false, "kinetic_energy": "P 80%, In 20%", "motion": "stretches In–P"}, {"frequency_cm-1": 272, "symmetry": "Ag", "relative_intensity": null, "raman_active": true, "kinetic_energy": "P 99%", "motion": "stretches In–P"}, {"frequency_cm-1": 275, "symmetry": "B1g", "relative_intensity": null, "raman_active": true, "kinetic_energy": "P 85%", "motion": "stretches In–P"}]}, "ground_state": {"method": "r²SCAN+rVV10", "program": "dft", "energy_above_hull_meV_per_atom": 0, "magnetic_order": "none"}, "notes_on_the_results": {"notes": ["The Born charges, as means over directions and each element's atoms, are 1.04 for K, 2.14 for In and −2.63 for P. A line's dipole needn't follow from the mean Born charges, since their principal values run from 0.42 to 1.45 for K, from 1.30 to 3.61 for In and from −3.27 to −1.69 for P."]}, "run_times": {"this_property": ["r²SCAN+rVV10 finite-difference Γ-point phonons with their ground state (12 atoms, 72 k-points): 72 s on 16 vCPUs (AMD EPYC).", "r²SCAN DFPT permittivity and Born charges with their ground state (12 atoms, 72 k-points, further k-points of its own for the field's response): 57 s on 16 vCPUs (AMD EPYC).", "Together these used 34 vCPU-minutes."]}}